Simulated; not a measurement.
{"title": "GaCl₃(g) → GaCl₂* + Cl*, at an adatom and the nearest rest atom (bare Ga and bare Ga) on GaN(0001)-2×2 with Ga adatoms", "sort": "dissociative adsorption", "process": "epitaxy on GaN from the vapour, or its doping, pretreatment or contamination", "equation": "GaCl₃(g) → GaCl₂* + Cl*", "surface": "GaN(0001)-2×2 with Ga adatoms: the face that ends in Ga, with one adatom over a second-layer atom (the T4 site) and one rest atom in each 2×2 unit. It is clean. The site is an adatom and the nearest rest atom (Ga and Ga), which are bare. In the equation, * marks a group on the surface.", "molecules": ["gallium trichloride"], "series": [{"series": "dissociative adsorption, as the reaction changes (crystal: GaN; face: (0001)-2×2 with metal adatoms; cover of the other sites: none; at an adatom and the nearest rest atom (bare Ga and bare Ga))", "what_changes": "the reaction", "here": "GaCl₃(g) → GaCl₂* + Cl*"}, {"series": "dissociative adsorption, as the crystal changes (reaction: GaCl₃(g) → GaCl₂* + Cl*; face: (0001)-2×2 with metal adatoms; cover of the other sites: none; site: an adatom and the nearest rest atom)", "what_changes": "the crystal", "here": "GaN, at an adatom and the nearest rest atom (bare Ga and bare Ga)"}, {"series": "dissociative adsorption, as the face changes (reaction: GaCl₃(g) → GaCl₂* + Cl*; crystal: GaN; cover of the other sites: none)", "what_changes": "the face", "here": "(0001)-2×2 with metal adatoms, at an adatom and the nearest rest atom (bare Ga and bare Ga)"}], "method": {"slab": "The slab has 8 atomic layers, and was built at the bulk's r²SCAN+rVV10 lattice constants. Its lowest two layers are held, as is the underside's ending of H on three dangling bonds in four and BF₃ on the fourth. The top's reconstruction and cover were chosen, and weren't tested against others. For this record DFT relaxed all but the 45 held atoms of the slab's 120 (Ga₅₁B₃N₄₈H₉F₉), in a periodic cell of 11.01 by 11.01 Å at 120° (1.05 nm²) that is 27.5 Å high.", "dft": "Plane-wave PAW DFT in our DFT code, with a cutoff of 570 eV (around which the plane waves fade out), a 2×2 mesh of k-points shifted from Γ by 0.5 and 0.5 of a step, Gaussian smearing of 0.02 eV and a dipole correction. Each gas is one molecule in a box, at the same cutoff. Structures were converged on r²SCAN+rVV10's own forces, to 0.03 eV/Å unless a doubt says otherwise, by our optimiser, in which a learned potential only chooses the next point. Each energy is then a single point with a search for lower electronic states, magnetic ones included. The values in HSE06-D3(BJ), rev-vdW-DF2 and RPBE are such single points on r²SCAN+rVV10's structures, and not those methods' own minima or saddles. RPBE has no dispersion term, so can put a state that dispersion binds, as it does a large adsorbed molecule, far too high.", "search": "Paths were searched with the potential PET-MAD (PET-MAD-S 1.6, learned from r²SCAN without spin), with D3(BJ) added. From 2 choices of reacting atoms it relaxed 132 poses with the bonds half made, tried to climb from 19 of them to saddles, and drove the bonds from 26 other starts, and found 19 paths, repeats included. The choices were of these sorts: GaCl₂ goes to the Ga adatom and Cl to the Ga rest atom; GaCl₂ goes to the Ga rest atom and Cl to the Ga adatom. One of the lowest paths was then tried in DFT. Each saddle has a negative curvature in DFT, and was followed down on both sides. A lower path, or another reaction altogether, may exist. Any barrier between the gas and the path's start wasn't searched for in DFT.", "zero_point_terms": "They are harmonic, from the vibrations of 12 atoms at and around the reacting bonds, with all the others held. Each is for r²SCAN+rVV10's own states, and needn't suit a method whose value is between others.", "warnings": "The optimiser's points go through the program's interface for dynamics, which can warn of a trajectory's energy whenever the search jumps to an unrelated structure. A real change of electronic state at a given structure shows against its single point, and is then listed as a doubt."}, "known_errors": ["This sort of step missed our check against measurements. Against 3 measured activation energies of hydrides' and HCl's sticking on Si(001) and Ge(001), with zero-point terms added and the lowest of our mechanisms for each, r²SCAN+rVV10 was off by 0.33 eV on average (98% of their mean size), and too low in each. On the same structures the error was 0.26 eV (77%) in HSE06-D3(BJ), 0.21 eV (62%) in rev-vdW-DF2, 0.19 eV (57%) in RPBE. An apparent activation energy of sticking is only a rough measure of the saddle's energy from the gas.", "In 94 random steps of this kind, a second search with two to four times the tries found a path more than 0.1 eV lower, or one with no barrier, in 6, where barriers averaged 1.0 eV. Six slower ones hadn't ended, and neither search can find a mechanism that wasn't among its routes.", "On our structures, mostly of non-metals, VASP's single points repeated 133 of r²SCAN+rVV10's barriers to 0.008 eV on average (1% of their mean size), and 159 reaction energies to 0.012 eV (1%). A finer k-mesh moved such values by under 0.01 eV on average (under 1%), and by 0.17 eV at most.", "Energies are electronic ones, extrapolated to no smearing, with no zero-point, thermal or entropy terms and no spin–orbit coupling. They hold for this slab and coverage, and the slab's size wasn't varied for this case."], "doubts": ["Some of these results are doubtful; see the notes after them."], "reacting_bonds": {"site_and_mechanism": "GaCl₂ goes to the Ga adatom and Cl to the Ga rest atom", "bonds_to_form": ["Ga121–Ga119", "Cl122–Ga3"], "bonds_to_break": ["Ga121–Cl122"]}, "outcome": "One saddle was found on the path.", "values": [{"quantity": "barrier", "definition": "The energy of the saddle less that of the path's start.", "eV": {"r²SCAN+rVV10": 0.53, "HSE06-D3(BJ)": 0.54, "rev-vdW-DF2": 0.43, "RPBE": 0.41}, "agreement": "The slab's 3 methods with dispersion span 0.11 eV, or 21% of r²SCAN+rVV10's value.", "zero_point_term_to_add_eV": {"r²SCAN+rVV10": -0.01}}, {"quantity": "saddle's energy from the gas", "definition": "The energy of the saddle less that of the reactants apart. It's negative where the saddle lies below the gas's level.", "eV": {"r²SCAN+rVV10": -2.65, "HSE06-D3(BJ)": -2.92, "rev-vdW-DF2": -2.49, "RPBE": -1.46}, "agreement": "The slab's 3 methods with dispersion agree on the sign, and span 0.43 eV, or 16% of r²SCAN+rVV10's value. RPBE, without dispersion, has the same sign as r²SCAN+rVV10.", "zero_point_term_to_add_eV": {"r²SCAN+rVV10": 0.02}}, {"quantity": "reverse barrier", "definition": "The energy of the saddle less that of the path's end.", "eV": {"r²SCAN+rVV10": 0.93, "HSE06-D3(BJ)": 0.96, "rev-vdW-DF2": 0.92, "RPBE": 0.61}, "agreement": "The slab's 3 methods with dispersion span 0.04 eV, or 4% of r²SCAN+rVV10's value.", "zero_point_term_to_add_eV": {"r²SCAN+rVV10": 0.0}}, {"quantity": "adsorption energy", "definition": "The energy of the path's start less that of the reactants apart. It's negative where the gas binds. The value includes a change of the surface's own, in which Ga1–Ga119 parted. Only places near the reacting sites were searched.", "eV": {"r²SCAN+rVV10": -3.18, "HSE06-D3(BJ)": -3.45, "rev-vdW-DF2": -2.92, "RPBE": -1.87}, "agreement": "The slab's 3 methods with dispersion agree on the sign, and span 0.53 eV, or 17% of r²SCAN+rVV10's value. RPBE, without dispersion, has the same sign as r²SCAN+rVV10.", "zero_point_term_to_add_eV": {"r²SCAN+rVV10": 0.03}}, {"quantity": "reaction energy", "definition": "The energy of the path's end less that of the reactants apart. It's negative where the step releases energy. The product is the minimum in which this path ends, and may not be the lowest.", "eV": {"r²SCAN+rVV10": -3.59, "HSE06-D3(BJ)": -3.87, "rev-vdW-DF2": -3.42, "RPBE": -2.07}, "agreement": "The slab's 3 methods with dispersion agree on the sign, and span 0.45 eV, or 13% of r²SCAN+rVV10's value. RPBE, without dispersion, has the same sign as r²SCAN+rVV10.", "zero_point_term_to_add_eV": {"r²SCAN+rVV10": 0.02}}], "rate_constants": {"about": "log₁₀ of rates in s⁻¹ over one saddle at one site, by harmonic transition-state theory. Each takes its method's energies, and r²SCAN+rVV10's quantum vibrations of the atoms that the zero-point terms cover, with those under 50 cm⁻¹ raised to that. The spread is that of the methods with dispersion. It isn't the whole error, since tunnelling, other paths, anharmonic motion and the other atoms' entropy are left out. None is given where a barrier is too low for the theory, or from a molecule that the method binds by under 3kT. They haven't been checked against measurements, and aren't rates of growth or etching.", "tables": [{"of": "From the path's start over the saddle. The molecule can desorb instead, so this doesn't rank gases by how readily they react.", "rates": [{"celsius": 700, "log10_per_second": {"r²SCAN+rVV10": 9.9, "HSE06-D3(BJ)": 9.9, "rev-vdW-DF2": 10.5, "RPBE": 10.6}, "spread_in_decades": 0.6}, {"celsius": 900, "log10_per_second": {"r²SCAN+rVV10": 10.4, "HSE06-D3(BJ)": 10.4, "rev-vdW-DF2": 10.8, "RPBE": 10.9}, "spread_in_decades": 0.4}, {"celsius": 1100, "log10_per_second": {"r²SCAN+rVV10": 10.7, "HSE06-D3(BJ)": 10.7, "rev-vdW-DF2": 11.1, "RPBE": 11.2}, "spread_in_decades": 0.4}]}, {"of": "Backwards from the path's end over the saddle.", "rates": [{"celsius": 700, "log10_per_second": {"r²SCAN+rVV10": 8.2, "HSE06-D3(BJ)": 8.1, "rev-vdW-DF2": 8.3, "RPBE": 10.0}, "spread_in_decades": 0.2}, {"celsius": 900, "log10_per_second": {"r²SCAN+rVV10": 9.1, "HSE06-D3(BJ)": 9.0, "rev-vdW-DF2": 9.1, "RPBE": 10.5}, "spread_in_decades": 0.1}, {"celsius": 1100, "log10_per_second": {"r²SCAN+rVV10": 9.7, "HSE06-D3(BJ)": 9.6, "rev-vdW-DF2": 9.7, "RPBE": 10.9}, "spread_in_decades": 0.1}]}]}, "notes": ["The first search's path had its top at -2.65 eV from the reactants apart in r²SCAN+rVV10, and a saddle at which none of the step's bonds was clearly changing. So the search was repeated from another seed. That gave no path, so this record gives the first."], "states": {"about": "All of these are r²SCAN+rVV10's, unless a key names another method. An atom's number is its place in the cell, and a bonded neighbour is any atom within about 1.3 times the sum of the covalent radii, which at a saddle can be a mere contact. Energies count from the surface before the step, with any arriving gas far away. An imaginary wavenumber is from DFT's curvature along a direction that the optimiser's model gave, so its size is a lower limit. A slab's gap and edges are those of the whole thin slab at its k-points, surface states and underside included, so they aren't the material's own. Those points omit Γ, so they can overstate even the slab's gap, and serve only to compare states. Where a molecule has no bound empty level, its LUMO is a state of its box. The dipole is the whole cell's, and is positive where its positive end is on top.", "in_order": [{"state": "the surface before the step", "is": "a minimum", "bonded_neighbours_Å": {"Ga3": "N17 1.89, N13 1.89, N15 1.89", "Ga119": "Ga4 2.45, Ga6 2.45, Ga1 2.45"}, "bader_charges_e": {"Ga3": 1.59, "Ga119": 0.02}, "gap_eV": {"r²SCAN+rVV10": 1.21, "HSE06-D3(BJ)": 1.7}, "band_edges_from_the_vacuum_eV": {"r²SCAN+rVV10": {"highest_filled": -4.92, "lowest_empty": -3.71}, "HSE06-D3(BJ)": {"highest_filled": -5.01, "lowest_empty": -3.32}}, "dipole_e_Å": 1.11}, {"state": "the arriving gas", "is": "a molecule of GaCl₃", "lengths_Å": {"Ga121–Cl122": 2.1}, "bonded_neighbours_Å": {"Ga121": "Cl123 2.10, Cl122 2.10, Cl124 2.10", "Cl122": "Ga121 2.10"}, "bader_charges_e": {"Ga121": 1.61, "Cl122": -0.54}, "homo_lumo_gap_eV": {"r²SCAN+rVV10": 5.66, "HSE06-D3(BJ)": 6.61}}, {"state": "the path's start", "is": "a minimum", "energy_eV": -3.18, "lengths_Å": {"Ga121–Ga119": 3.06, "Cl122–Ga3": 2.34, "Ga121–Cl122": 2.42}, "bonded_neighbours_Å": {"Ga3": "N15 1.92, N17 1.93, N13 1.93, Cl122 2.34", "Ga119": "Cl124 2.29, Ga6 2.47, Ga4 2.47, Ga121 3.06", "Ga121": "Cl123 2.15, Cl122 2.42, Cl124 2.46, Ga1 2.51, Ga119 3.06", "Cl122": "Ga3 2.34, Ga121 2.42"}, "bader_charges_e": {"Ga3": 1.65, "Ga119": 0.4, "Ga121": 0.9, "Cl122": -0.63, "sum over the atoms from the gas": -0.92}, "gap_eV": {"r²SCAN+rVV10": 1.3, "HSE06-D3(BJ)": 1.79}, "dipole_e_Å": 0.85, "other_bonds_since_the_reactants": "Ga1–Ga121 and Ga119–Cl124 formed, and Ga1–Ga119 parted"}, {"state": "the saddle", "is": "a saddle", "energy_eV": -2.65, "lengths_Å": {"Ga121–Ga119": 2.83, "Cl122–Ga3": 2.21, "Ga121–Cl122": 3.48}, "angles_deg": {"Cl122–Ga121–Ga119": 75, "Ga121–Cl122–Ga3": 100}, "imaginary_wavenumber_per_cm": 31, "bonded_neighbours_Å": {"Ga3": "N15 1.94, N17 1.95, N13 1.96, Cl122 2.21", "Ga119": "Cl124 2.32, Ga6 2.46, Ga4 2.52, Ga121 2.83", "Ga121": "Cl123 2.15, Cl124 2.41, Ga1 2.54, Ga119 2.83", "Cl122": "Ga3 2.21"}, "bader_charges_e": {"Ga3": 1.66, "Ga119": 0.35, "Ga121": 0.75, "Cl122": -0.68, "sum over the atoms from the gas": -1.08}, "gap_eV": {"r²SCAN+rVV10": 1.02, "HSE06-D3(BJ)": 1.46}, "dipole_e_Å": 0.92, "other_bonds_since_the_reactants": "Ga1–Ga121 and Ga119–Cl124 formed, and Ga1–Ga119 parted"}, {"state": "the path's end", "is": "a minimum", "energy_eV": -3.59, "lengths_Å": {"Ga121–Ga119": 3.0, "Cl122–Ga3": 2.32, "Ga121–Cl122": 4.25}, "bonded_neighbours_Å": {"Ga3": "N13 1.92, N15 1.93, N17 1.93, Cl122 2.32", "Ga119": "Cl124 2.49, Ga4 2.50, Ga6 2.54, Ga1 2.65, Ga121 3.00", "Ga121": "Cl124 2.39, Cl123 2.49, Ga1 2.52, Ga9 2.71, Ga119 3.00", "Cl122": "Ga3 2.32, Ga120 2.48"}, "bader_charges_e": {"Ga3": 1.65, "Ga119": 0.32, "Ga121": 0.53, "Cl122": -0.65, "sum over the atoms from the gas": -1.37}, "gap_eV": {"r²SCAN+rVV10": 1.02, "HSE06-D3(BJ)": 1.5}, "dipole_e_Å": 1.05, "other_bonds_since_the_reactants": "Ga1–Ga121, Ga9–Ga121, Ga12–Cl123, Ga119–Cl124 and Ga120–Cl122 formed, and Ga9–Ga120 parted"}]}, "structures": {"about": "Positions in Å of the reacting groups and the atoms that hold them, with the vacuum along +z. The slab is periodic in its plane, so two bonded atoms may be printed a cell apart. The minima and saddles are r²SCAN+rVV10's.", "the path's start": "Ga1 3.66 0.02 16.44; Ga3 0.91 1.59 16.37; Ga4 6.40 1.58 16.52; Ga6 3.67 3.17 16.51; Ga9 3.68 -3.20 16.55; Ga12 6.43 -1.61 16.09; N13 1.83 -0.01 15.76; N15 -0.93 1.59 15.82; N17 1.85 3.19 15.82; Ga119 4.99 2.32 18.41; Ga120 -0.93 4.79 18.20; Ga121 3.01 0.03 18.86; Cl122 1.12 1.53 18.69; Cl123 2.42 -1.41 20.36; Cl124 4.30 1.45 20.41", "the saddle": "Ga1 3.67 0.01 16.38; Ga3 0.92 1.59 16.45; Ga4 6.39 1.58 16.53; Ga6 3.66 3.19 16.46; Ga9 3.67 -3.20 16.54; Ga12 6.44 -1.61 16.09; N13 1.84 -0.01 15.80; N15 -0.93 1.59 15.83; N17 1.83 3.19 15.82; Ga119 4.95 2.44 18.41; Ga120 -0.93 4.79 18.20; Ga121 4.15 -0.24 18.87; Cl122 1.17 1.55 18.65; Cl123 5.04 -1.75 20.12; Cl124 4.29 1.57 20.46", "the path's end": "Ga1 3.70 0.05 16.38; Ga3 0.91 1.57 16.34; Ga4 6.36 1.53 16.56; Ga6 3.65 3.09 16.54; Ga9 3.68 -3.10 16.45; Ga12 6.45 -1.58 16.31; N13 1.84 -0.01 15.76; N15 -0.94 1.60 15.79; N17 1.83 3.18 15.79; Ga119 4.61 1.58 18.34; Ga120 -0.34 3.84 18.37; Ga121 3.86 -1.32 18.48; Cl122 0.86 1.69 18.65; Cl123 6.32 -1.67 18.60; Cl124 4.01 0.20 20.32"}, "notes_on_the_results": {"doubts": ["At the saddle none of the step's own bonds is clearly forming or breaking: each is either well beyond a bond's length or little changed by the unstable mode, in which Cl123 moves most. So it's either a very loose saddle or that of another motion on the way, such as a group's turning. Values that rest on it are this path's, and a better path may lie lower."]}, "run_times": ["relaxations with the learned potential PET-MAD and D3(BJ) (120 atoms): 30 s on 8 vCPUs (Intel Xeon).", "search for the step's paths with the learned potential PET-MAD and D3(BJ), 2 runs (124 atoms): 7,268 to 10,385 s each on 16 vCPUs (AMD EPYC, Intel Xeon).", "r²SCAN+rVV10 relaxation in our DFT code, with the learned potential PET-MAD choosing the steps, 4 runs (120 to 124 atoms): 118 to 231 s each on 16 vCPUs (AMD EPYC, Intel Xeon).", "r²SCAN+rVV10 single point in our DFT code, with a search for lower electronic states, 7 runs (120 to 124 atoms): 247 to 654 s each on 16 vCPUs (AMD EPYC, AMD EPYC 9755, Intel Xeon).", "r²SCAN+rVV10 relaxation of a molecule in our DFT code, with the learned potential PET-MAD choosing the steps (4 atoms): 28 s on 8 vCPUs (AMD EPYC).", "r²SCAN+rVV10 single point of a molecule in our DFT code, with a search for lower electronic states (4 atoms): 22 s on 8 vCPUs (AMD EPYC).", "r²SCAN+rVV10 search for saddles and their ends in our DFT code, with the learned potential PET-MAD choosing the steps, 2 runs (124 atoms): 669 to 2,913 s each on 16 vCPUs (AMD EPYC, Intel Xeon).", "rev-vdW-DF2 single point of a molecule in our DFT code, with a search for lower electronic states (4 atoms): 19 s on 8 vCPUs (AMD EPYC).", "RPBE single point of a molecule in our DFT code, with a search for lower electronic states (4 atoms): 11 s on 8 vCPUs (AMD EPYC).", "HSE06-D3(BJ) single point of a molecule in our DFT code, with a search for lower electronic states (4 atoms): 22 s on 8 vCPUs (AMD EPYC).", "rev-vdW-DF2 single point in our DFT code, with a search for lower electronic states, 3 runs (120 to 124 atoms): 223 to 460 s each on 16 vCPUs (AMD EPYC, Intel Xeon).", "RPBE single point in our DFT code, with a search for lower electronic states, 3 runs (120 to 124 atoms): 185 to 211 s each on 16 vCPUs (AMD EPYC).", "HSE06-D3(BJ) single point in our DFT code, with a search for lower electronic states (120 atoms): 27 s on one H200.", "rev-vdW-DF2 single points on 3 structures in our DFT code, with a search for lower electronic states (124 atoms): 734 s on 16 vCPUs (Intel Xeon).", "RPBE single points on 3 structures in our DFT code, with a search for lower electronic states (124 atoms): 1,169 s on 16 vCPUs (Intel Xeon).", "HSE06-D3(BJ) single points on 3 structures in our DFT code, with a search for lower electronic states (124 atoms): 4,580 s on 16 vCPUs (AMD EPYC).", "r²SCAN+rVV10 force constants by finite differences in our DFT code, 6 runs (120 to 124 atoms): 1,064 to 3,067 s each on 16 vCPUs (AMD EPYC, AMD EPYC 9755, Intel Xeon).", "r²SCAN+rVV10 force constants by finite differences in our DFT code (4 atoms): 98 s on 8 vCPUs (AMD EPYC).", "search for the lowest product with the learned potential PET-MAD and D3(BJ) (124 atoms): 313 s on 16 vCPUs (AMD EPYC).", "HSE06-D3(BJ) single point in our DFT code, with a search for lower electronic states, 2 runs (124 atoms): 1,250 to 2,544 s each on 16 vCPUs (AMD EPYC, Intel Xeon).", "a run of our DFT code that needed more memory (124 atoms): 2,891 s on 16 vCPUs (Intel Xeon).", "ωB97M-V single point in our DFT code, with a search for lower electronic states (124 atoms): 3,551 s on 32 vCPUs (AMD EPYC 9755)."]}